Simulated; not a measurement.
{"formula": "CaB6", "space_group": "Pm-3m", "property": "the elastic constants, and the bulk, shear and Young's moduli", "method": {"name": "small strains, starting from the crystal as relaxed in BLYP", "program": "our DFT code", "run_in": "BLYP", "as_run": ["Our DFT code strained the relaxed crystal, in BLYP."], "in_general": "The cell is strained slightly along each independent direction, its atoms are relaxed, and the elastic constants are read from the stresses, in the ground state's own method and magnetic order. The moduli are Hill's means for a dense polycrystal at 0 K. They say how a perfect crystal gives at first, and nothing of when it yields or breaks. Our DFT code, VASP or ABINIT gives the forces and stresses, and our own scripts fit the constants to them. Outside our DFT code they also relax the atoms, and they correct VASP's stress for its cutoff."}, "notes": ["Our DFT code strained the relaxed crystal, in BLYP."], "caution": "Some of these results are doubtful; see the notes after them.", "structure": {"cell": {"a": 4.165}, "sites": [["Ca", "1a", 0, 0, 0], ["B", "6f", 0.202, 0.5, 0.5]], "relaxed_in": "BLYP", "starting_structure": "a measured one from the Crystallography Open Database"}, "values": {"bulk_modulus_in_GPa": 144, "shear_modulus_in_GPa": 85, "Young's_modulus_in_GPa": 212}, "notes_on_the_results": {"notes": ["Elastic constants in GPa (atoms relaxed under strains of about 1%): C₁₁ = 418, C₁₂ = 7.4, C₄₄ = 42.1.", "A polycrystal, by Hill's mean: bulk modulus 144 GPa, shear modulus 84.5 GPa, Young's modulus 212 GPa, Poisson's ratio 0.25. The crystal is so anisotropic that the mean is only a rough guide, since Reuss's and Voigt's bounds put the shear modulus between 61.7 and 107 GPa."]}, "run_times": {"this_calculation": ["Our DFT code, BLYP relaxation in a fixed cell for the elastic constants, 2 runs (7 atoms, 16×16×16 k-mesh, 5 steps): 10 to 16 s each on 16 vCPUs."]}}